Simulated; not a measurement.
{"formula": "Sr4Nb2O9", "space_group": "P6_3/m", "property": "Bader charges", "method": {"name": "r²SCAN, with Bader's analysis of the density", "program": "our DFT code", "known_error": "In our tests on over 100 crystals, our DFT code's and VASP's mean charges of an element differed by 0.01 e in the median, and by about 0.3 e at most, in perchlorates, where our DFT code's match a calculation with all the electrons."}, "notes": ["Sites are numbered by element in the order of the structure's list, and are given only where an element's atoms differ by 0.05 e or more.", "A Bader charge is not an oxidation state: in a salt it's usually smaller, and in an alloy it also counts how the atoms share the space.", "Our own script averages the atoms' charges, and gives any maximum of the density on a bond between two like atoms of a non-metal or metalloid to those atoms.", "The remaining notes are on the crystal's structure and ground state.", "In a wide-gap oxide of Ti, V, Nb, Ta, Mo or W, the gap in r²SCAN is typically 0 to 15% below the measured edge of absorption, by our tests."], "values": {"mean_charges_e": {"Sr": 1.63, "Nb": 2.78, "O": -1.34}, "charges_of_unlike_sites_e": {"O1": -1.4, "O2": -1.31}, "mean_basin_volumes_Å3": {"Sr": 17.5, "Nb": 9.3, "O": 16.3}}, "structure": {"cell": {"a": 5.884, "c": 15.692}, "sites": [["Sr", "2a", 0, 0, 0.25], ["Sr", "2b", 0, 0, 0], ["Sr", "4f", "1/3", "2/3", 0.139], ["Nb", "4f", "1/3", "2/3", 0.6542], ["O", "6h", 0.448, 0.0375, 0.25], ["O", "12i", 0.0826, 0.3502, 0.6031]], "relaxed_in": "r²SCAN", "starting_structure": "a calculated one from the Alexandria database"}, "ground_state": {"method": "r²SCAN", "program": "our DFT code", "energy_above_hull_meV_per_atom": 0, "magnetic_order": "none"}, "run_times": {"this_property": ["Our DFT code, r²SCAN single point with Bader charges (30 atoms, 147 k-points): 20 s on 16 vCPUs (Intel Xeon)."]}}